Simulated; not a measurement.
{"formula": "Sr2HTeF", "space_group": "I-4m2", "property": "refractive index and optical absorption", "method": {"name": "r²SCAN by independent particles, moved to HSE06's gap, without excitons, local fields, phonons or spin–orbit coupling", "program": "dft", "known_error": "In our tests on 54 crystals with direct gaps over 1.2 eV, it missed the refractive index measured below the gap by 3% on average, while Abbe numbers were about a quarter too high, and absorption near the edge was often only half the measured."}, "notes": ["If p, d or f levels of Te form a band edge, spin–orbit coupling mixes them, which can brighten a weak or forbidden transition, though not one that parity forbids, and can shrink the spread between polarisations.", "The onsets share the error of HSE06's gap. In our tests on 150 semiconductors to which it gave 1 to 4 eV, HSE06 missed the measured gap by 0.3 eV on average, and was up to about 1 eV too narrow in ionic ones.", "Coordinates of k are in the reciprocal axes of the conventional cell.", "The remaining notes are on the crystal's structure and ground state.", "The gap in r²SCAN is typically 20 to 30% too narrow, by our tests."], "caution": "Some of these results are doubtful; see the notes after them.", "values": {"refractive_index_at_long_wavelengths": 2.15, "electronic_permittivity": 4.61, "refractive_index_at_589_nm": 2.26, "refractive_index_at_589_nm_by_polarisation": {"across c": 2.29, "along c": 2.2}, "birefringence_at_long_wavelengths": 0.064, "birefringence_at_589_nm": 0.085, "abbe_number": 13, "onset_of_direct_absorption_at_1_per_μm_eV": 3.11, "onset_above_band_gap_eV": 0.37, "onset_of_direct_absorption_at_10_per_μm_eV": 3.97, "direct_absorption_at_589_nm_per_μm": 0, "efficiency_of_an_ideal_solar_cell_0.5_μm_thick_by_direct_absorption_percent": 3.1}, "structure": {"cell": {"a": 4.166, "c": 13.081}, "sites": [["Sr", "4e", 0, 0, 0.3534], ["H", "2c", 0, 0.5, 0.25], ["Te", "2a", 0, 0, 0], ["F", "2d", 0, 0.5, 0.75]], "relaxed_in": "r²SCAN", "starting_structure": "a calculated one from the Alexandria database"}, "ground_state": {"method": "r²SCAN", "program": "dft", "energy_above_hull_meV_per_atom": 14, "magnetic_order": "none"}, "notes_on_the_results": {"notes": ["Every transition is moved up by 0.43 eV, which makes the least direct gap 2.99 eV, as in HSE06. The band gap in HSE06 is 2.74 eV, and without phonons nothing is absorbed between the two.", "The transition across r²SCAN's least direct gap, at the zone-boundary point k = (0, 0, 1), is weak: its Kane energy 2|p|²/m is 0.66 eV, as a mean over polarisations (0.99 across c and 0.00 along c). That is summed over the 2 transitions within about 0.03 eV of the lowest. The first transition at that point whose mean Kane energy is 1 eV or more lies 0.76 eV higher.", "Some polarisation reaches 1 per μm at 3.06 eV, and at 3.72 eV all of them do, a spread of 0.67 eV. By axis, it is first reached at 3.06 eV across c and 3.72 eV along c.", "Up to 10 eV, the mean ε₂, smoothed by 0.1 eV, has a peak of 12 at 5.9 eV.", "Sunlight (AM1.5G) offers 3.6 mA/cm² above the band gap of 2.74 eV, of which a film 500 nm thick on a mirror, with no reflection at its front, absorbs 1.4 by direct transitions. With only the radiative loss of a perfect absorber with that gap, a film's efficiency would be 3.1%.", "Spin–orbit coupling, which is left out, narrows the least direct gap by 0.27 eV, and may move the onsets by as much. The Abbe number would be lower, with the edge so near to blue light."]}, "run_times": {"this_property": ["HSE06 single point with band energies (5 atoms, 147 k-points, bands at 4 k-points): 17 s on 16 vCPUs (Intel Xeon).", "r²SCAN single point with independent-particle optics (5 atoms, 147 k-points, 54 bands, k·p interpolation between the k-points): 31 s on 4 vCPUs (Intel Xeon).", "r²SCAN single point with independent-particle optics (5 atoms, 147 k-points, 1 k-point for the optics, 21 empty bands): 7 s on 4 vCPUs (Intel Xeon).", "Together these used 7.1 vCPU-minutes."]}}